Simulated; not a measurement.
{"kind": "the pinning of a ferroelectric domain wall by a point defect", "material": "AlN", "phase": "wurtzite (P6₃mc), whose non-polar parent has flat hexagonal layers. That phase is assumed, and needn't be the stable one, nor switch in practice", "condition": "on its own relaxed lattice", "wall": "180° wall on (11-20), the armchair inversion boundary", "defect": "Mn in place of Al, with a charge of −1", "site": "at (0.333, 0.667, 0) of the non-polar parent's cell", "method": "Plane-wave PAW DFT at 0 K, with no applied field and no zero-point energy, in our DFT code, whose builds are named with the runs below. The main method is r²SCAN+rVV10, on whose forces the structures were relaxed. The periodic cell has 240 sites and two walls, and is 23 Å long. Its vectors are held at the clean cell's, midway through a step. The defect repeats every 9.9 Å along the wall, one to 107 Å², and every energy is for that area. A uniform background balances its charge, with no correction. Its images make a charged sheet, whose field can attract a wall that is more polarisable than a domain. One wall was put at 6 places, 1.6 Å apart. At each, the defect began on its own site, wherever the switching had carried that, and its diffusion wasn't searched. Deep in a domain the defect lies 7.0 Å or more from either wall. Each time DFT relaxed it, the learned potential PET-MAD then relaxed 11 shaken copies, and DFT tried the lowest other forms that it found, and those from the wall's other places, if any. A wall's stated distance leaves out any slide or lean of under a fifth of a step. At its lowest place, the host's moves and any empty site count from a clean cell whose wall lies only about there, which can shift them by 0.1 Å or more. A climbing elastic band joins each place to the next. It began on the clean wall's path, and on another too where PET-MAD found a lower one from other orders of the moving rows. The wall was held flat, so that all the rows of atoms in one plane reverse together, and PET-MAD proposed the band's steps. A wall that moves row by row meets lower barriers. The values in r²SCAN, PBEsol, LDA and HSE06 are single points on the main method's structures, stretched to each one's own lattice, which tend to agree better than separate relaxations would. Our DFT code's energies are on a shifted 2×2×1 k-mesh, at a cutoff of 540 eV (510 in HSE06). Its search for lower electronic states was on for each of those points, and the defect's were spin-polarised.", "numerical_checks": "For 55 cases in AlN, GaN and ZnO, a cell of 1.5 or 2 times the area, with longer columns, changed 54 bindings by 0.012 eV on average (7% of their mean size, and 0.15 eV at most, though some under 0.04 eV rose by half or more), and one by 0.22 eV, or 46% (GaN's N vacancy with a charge of +3, which took another form in the wider cell). But the barrier through the defect, less the clean wall's, fell in 46 of the 47 that have one, on average by about 100% of its mean size, and in nine enough to change its sign. For three defects in PbTiO₃, at 2.25 times the area, those two changes were 27% and 87%. For six at HfO₂'s Pbca wall, at twice the area, they were 7% and 104%, and for a charged vacancy the second changed sign. At another of HfO₂'s (010) walls three bindings fell by 8 to 38%, most for a charged vacancy that had held the wall partway through a step. So barriers, and such bindings, hold only for the cell that is named. Other walls of fluorites, and the niobates, hadn't been compared so. In 16 cases VASP's bindings on the same structures differed by 4% on average. Three times as many shaken copies changed none of 15 defects in AlN, HfO₂ and PbTiO₃ by over 1 meV, but shakes can miss a lower form altogether. Only fluorites can have had such starts, and the method says if they did. ", "series": ["The 180° wall on (11-20), the armchair inversion boundary, in AlN, on its own relaxed lattice, with a defect at (0.333, 0.667, 0) of the non-polar parent's cell, in a supercell of 240 sites, changing the defect"], "lab_check": "No measured barrier or binding energy was found, nor any directly measured wall energy, so those are unchecked. The main method met five of six marks on walls' structure and gap, which were set beforehand. At GaN's (10-10) wall one domain's Ga layers lie 7.5 pm along c from the other's N layers, against a measured 8 ± 1 (7% less), and the wall expands by 4.7 pm, against 0 ± 4, which is the miss (1.7% of the planes' spacing; Labat et al., doi:10.1021/acsnano.5b03857). That plane is lower than (11-20), as is seen. The gap there is unchanged within 0.4%, where luminescence suggests a fall of 0.55% (arXiv:1607.04036). That met its mark only barely, so small changes of a gap shouldn't be trusted. In GaN with 31% Sc, the steps between facing columns are 2% larger for the metals, and 15% smaller for N, than those imaged in a film that its authors modelled at that share (arXiv:2312.08645).", "frame": "The wall lies in the xy plane, with the domain A above it and B below, and a step moves it upwards, so that B grows. From the non-polar parent, A's cations are shifted against its anions towards +x, and B's towards −x, and at a 90° wall both towards +z as well. A row is a line of atoms along x.", "meanings": "The binding energy is how far the lowest of the wall's places lies below the defect deep in the domain that it prefers. It's about zero or negative for a defect that repels the wall. The highest climb is the largest rise from any place to a later one as the wall passes, where steps beyond those calculated are taken to have the clean barrier.", "binding_energy_eV": {"r²SCAN+rVV10": 0.02, "r²SCAN": 0.02, "PBEsol": 0.013, "LDA": 0.012, "HSE06": 0.02}, "energy_deep_in_B_less_that_deep_in_A_eV": {"r²SCAN+rVV10": 0.0, "r²SCAN": 0.0, "PBEsol": 0.0, "LDA": 0.0, "HSE06": 0.0}, "clean_wall's_barrier_eV": {"r²SCAN+rVV10": 2.042, "r²SCAN": 2.048, "PBEsol": 1.873, "LDA": 1.946, "HSE06": 2.017}, "barrier_of_the_step_through_the_defect_upwards_and_downwards_eV": {"r²SCAN+rVV10": [1.942, 1.942], "r²SCAN": [1.954, 1.954], "PBEsol": [1.783, 1.783], "LDA": [1.846, 1.846], "HSE06": [1.93, 1.93]}, "highest_climb_to_pass_the_defect_upwards_and_downwards_eV": {"r²SCAN+rVV10": [2.143, 2.143], "r²SCAN": [2.153, 2.153], "PBEsol": [1.951, 1.951], "LDA": [2.013, 2.013], "HSE06": [2.123, 2.123]}, "agreement": "Every method puts the defect's binding energy to the wall within 0.02 of zero. The methods agree on the sign of the barrier of the step through the defect, as the mean of its two directions, less the clean wall's, and span 13% of the largest value. The methods agree on the sign of the highest climb to pass the defect, in the harder direction, less the clean wall's barrier, and span 36% of the largest value.", "as_the_wall_passes": {"states": ["defect deep in A", "wall 3.9 Å below the defect", "top of band 1", "wall 2.3 Å below the defect", "top of band 2", "wall 0.8 Å below the defect", "top of band 3", "wall 0.8 Å above the defect", "top of band 4", "wall 2.3 Å above the defect", "top of band 5", "wall 3.9 Å above the defect", "defect deep in B"], "energies_eV": {"r²SCAN+rVV10": [0.0, -0.02, 2.068, 0.102, 2.123, 0.064, 2.006, 0.064, 2.123, 0.102, 2.068, -0.02, 0.0], "r²SCAN": [0.0, -0.02, 2.071, 0.1, 2.133, 0.067, 2.021, 0.067, 2.133, 0.1, 2.071, -0.02, 0.0], "PBEsol": [0.0, -0.013, 1.903, 0.097, 1.937, 0.049, 1.832, 0.049, 1.938, 0.097, 1.902, -0.013, 0.0], "LDA": [0.0, -0.013, 1.978, 0.098, 2.001, 0.049, 1.895, 0.048, 2.001, 0.099, 1.976, -0.012, 0.0], "HSE06": [0.0, -0.02, 2.036, 0.096, 2.103, 0.056, 1.986, 0.056, 2.103, 0.096, 2.037, -0.02, 0.0]}}, "in_r²SCAN+rVV10": {"clean_wall_energy_mJ_per_m2": 299, "single_domain": {"lattice_Å": {"a": 3.104, "c": 4.973}, "change_of_polarisation_as_the_wall_passes_by_Berry_phases_µC_per_cm2": 269.7}, "deep_in_A": {"Mn in place of Al": {"distances_to_the_nearest_counter_ions_Å": [2.05, 2.05, 2.05, 2.06, 3.09], "Bader_charge": 1.29, "moment_µB": 4.25}, "furthest_move_of_a_host_atom": "N, by 0.17 Å"}, "deep_in_B": {"Mn in place of Al": {"distances_to_the_nearest_counter_ions_Å": [2.05, 2.05, 2.05, 2.06, 3.09], "Bader_charge": 1.29, "moment_µB": 4.25}, "furthest_move_of_a_host_atom": "N, by 0.17 Å"}, "at_the_lowest_of_the_wall's_places": {"Mn in place of Al": {"distances_to_the_nearest_counter_ions_Å": [2.05, 2.05, 2.06, 2.06, 3.09], "Bader_charge": 1.29, "moment_µB": 4.26}, "furthest_move_of_a_host_atom": "N, by 0.17 Å"}}, "from_the_last_filled_level_to_the_first_empty_one_on_the_k-mesh_deep_in_A_deep_in_B_and_at_the_lowest_place_eV": {"about": "The charged sheet bends the bands across this cell, which can narrow these by 1 eV or more, and in a squat cell its images can widen them. So they're neither the crystal's gap nor a lone defect's level.", "r²SCAN+rVV10": [3.22, 3.22, 3.23], "HSE06": [4.34, 4.34, 4.35], "with_the_walls_and_no_defect": {"r²SCAN+rVV10": 5.43, "HSE06": 6.19}}, "structure_in_r²SCAN+rVV10": {"about": "The atoms within 3.9 Å of the defect at the lowest of the wall's places, in Å from it.", "atoms": ["Mn 0.000 0.000 0.000", "N -0.649 1.945 0.000", "N -0.651 -0.967 1.688", "N -0.655 -0.972 -1.692", "N 2.063 0.003 -0.001", "Al 2.495 -0.892 1.553", "Al 2.496 1.797 0.002", "Al 2.500 -0.895 -1.555", "Al -2.495 -0.898 -1.564", "Al -2.499 -0.896 1.561", "Al -2.497 1.805 0.003", "Al -0.015 0.015 -3.086", "N -3.093 0.003 0.000", "Al -0.012 -2.685 1.564", "Al -0.007 -2.684 -1.568", "Al -0.011 -0.005 3.112", "Al -0.012 2.701 1.547", "Al -0.006 2.703 -1.548", "N -0.579 1.791 -3.093", "N -0.592 -3.581 0.000", "N 1.892 -2.684 -1.557", "N 1.908 0.008 -3.093", "N 1.894 -2.688 1.560", "N 1.892 2.701 -1.552", "N 1.894 2.698 1.556", "N 1.895 0.003 3.114", "N -0.593 1.799 3.115"]}, "run_times": ["r²SCAN+rVV10 relaxation of the unit cell in our DFT code, with starts or steps proposed by the learned potential PET-MAD, and its Berry phases (4 atoms): 26 s on 8 vCPUs (AMD EPYC).", "r²SCAN+rVV10 relaxations and elastic bands of a clean wall in our DFT code, with starts or steps proposed by the learned potential PET-MAD (60 atoms): 322 s on 8 vCPUs (AMD EPYC).", "r²SCAN+rVV10 single points in our DFT code, with a search for lower electronic states (60 atoms): 61 s on 8 vCPUs (AMD EPYC).", "r²SCAN+rVV10 relaxations and elastic bands of the clean wall in the defect's cell, in our DFT code, with starts or steps proposed by the learned potential PET-MAD (240 atoms): 2,766 s on 32 vCPUs (AMD EPYC).", "r²SCAN+rVV10 relaxations of the defect with the wall at one place, in our DFT code, with starts or steps proposed by the learned potential PET-MAD, 8 runs (240 atoms): 171 to 398 s each on 16 vCPUs (AMD EPYC, Intel Xeon).", "r²SCAN+rVV10 relaxations in our DFT code, where the defect's forms at the wall's places differed, from each other's: 6 s on 16 vCPUs (AMD EPYC).", "r²SCAN+rVV10 elastic bands of one step of the wall, in our DFT code, with starts or steps proposed by the learned potential PET-MAD, 5 runs (240 atoms): 2,356 to 7,733 s each on 16 vCPUs (AMD EPYC, Intel Xeon).", "r²SCAN+rVV10 single points in our DFT code, with a search for lower electronic states, 2 runs (240 atoms): 385 to 6,573 s each on 16 vCPUs (AMD EPYC, Intel Xeon).", "r²SCAN relaxation of the unit cell in our DFT code, with starts or steps proposed by the learned potential PET-MAD, and its Berry phases (4 atoms): 22 s on 8 vCPUs (AMD EPYC).", "r²SCAN single points in our DFT code, with a search for lower electronic states, 2 runs (240 atoms): 235 to 7,342 s each on 16 vCPUs (AMD EPYC, AMD EPYC 9755).", "PBEsol relaxation of the unit cell in our DFT code, with starts or steps proposed by the learned potential PET-MAD, and its Berry phases (4 atoms): 20 s on 8 vCPUs (AMD EPYC).", "PBEsol single points in our DFT code, with a search for lower electronic states, 2 runs (240 atoms): 167 to 3,668 s each on 16 vCPUs (AMD EPYC, Intel Xeon).", "LDA relaxation of the unit cell in our DFT code, with starts or steps proposed by the learned potential PET-MAD, and its Berry phases (4 atoms): 17 s on 8 vCPUs (AMD EPYC).", "LDA single points in our DFT code, with a search for lower electronic states, 2 runs (240 atoms): 299 to 1,742 s each on 16 vCPUs (AMD EPYC).", "HSE06 relaxation of the unit cell in our DFT code, with starts or steps proposed by the learned potential PET-MAD (4 atoms): 19 s on 8 vCPUs (AMD EPYC).", "HSE06 single points in our DFT code, with a search for lower electronic states (240 atoms): 4,262 s on 32 vCPUs (AMD EPYC 9755).", "HSE06 single points in our DFT code, with a search for lower electronic states (240 atoms): 502 s on one H100."]}